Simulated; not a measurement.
{"formula": "MnPa2MoO8", "space_group": "I-4m2", "property": "effective masses", "method": {"name": "r²SCAN+U without spin–orbit coupling or phonons, as the bare bands' conductivity masses, averaged over each edge's carriers at 300 K", "program": "The DFT code and BoltzTraP2 26.3.1", "known_error": "We have no test on magnets or on bands as narrow as its electrons', whose masses depend strongly on the functional and the U, and whose real carriers often hop as small polarons."}, "notes": ["A carrier's mass is the harmonic mean over directions.", "The distance to the next band is the least at one k-point, among the states within 0.1 eV of the edge.", "A density-of-states mass is that of one band with both spins which would hold as many carriers.", "The moments are held in their order, which a real crystal may have lost at 300 K. Another order, even of nearly the same energy, can halve or double a heavy mass.", "Values are capped at 50 mₑ. A heavier mass is only rough, and the interpolation's noise can make it far too light.", "These masses can depend strongly on the U, and with the same U two codes differed by a quarter in one of our tests. Real carriers in such a crystal may hop as small polarons, which are left out.", "In reality an actinide's 5f bands are much changed by spin–orbit coupling and by correlation, which are left out, so the figures for any edge that is made of them are only a rough guide.", "Coordinates of k are in the reciprocal axes of the conventional cell.", "The remaining notes are on the crystal's structure and ground state.", "Few compounds of Pa have been made, so a missing competing phase is likelier than usual.", "The gap in r²SCAN+U may be too narrow, but a U on Mo or W can also open a gap in a crystal that is really a metal.", "r²SCAN+U can choose the wrong magnetic order, or give one to a crystal that really has none."], "values": {"electron_mass_mₑ": 3.5, "electron_masses_by_direction_mₑ": {"in the ab plane": 2.4, "along c": "over 50"}, "electron_density_of_states_mass_mₑ": 6.3, "effective_density_of_conduction_states_at_300_K_per_cm3": 4e+20, "conduction_bottom_at": "near k = (0.47, 0, 0.1)", "distance_to_the_next_conduction_band_of_its_spin_eV": 0.2, "distance_to_the_conduction_bottom_of_the_other_spin_eV": 0.06, "hole_mass_mₑ": 1.4, "hole_masses_by_direction_mₑ": {"in the ab plane": 1.0, "along c": 6.2}, "hole_density_of_states_mass_mₑ": 1.2, "effective_density_of_valence_states_at_300_K_per_cm3": 3.1e+19, "valence_top_at": "zone-boundary point k = (0, 0, 1)", "distance_to_the_next_valence_band_of_its_spin_eV": 0.36, "distance_to_the_valence_top_of_the_other_spin_eV": 0.79}, "structure": {"cell": {"a": 5.195, "c": 10.54}, "sites": [["Mn", "2a", 0, 0, 0], ["Pa", "2b", 0, 0, 0.5], ["Pa", "2c", 0, 0.5, 0.25], ["Mo", "2d", 0, 0.5, 0.75], ["O", "16j", 0.2408, 0.254, 0.6295]], "relaxed_in": "r²SCAN+U (U = 1.7 eV on Mn and 2.7 eV on Mo)", "starting_structure": "a calculated one from the Alexandria database"}, "ground_state": {"method": "r²SCAN+U", "program": "dft", "energy_above_hull_meV_per_atom": 54, "magnetic_order": "ferrimagnetic"}, "notes_on_the_results": {"notes": ["Electrons, whose edge lies at a point near k = (0.47, 0, 0.1): 2.37 mₑ in the ab plane and 81 along c, with a harmonic mean of 3.50. Their density-of-states mass, that of one band with both spins which would hold as many carriers as all their valleys do, is 6.30 mₑ. At the edge's own wavevector, the next band of its spin lies 0.37 eV higher. Among the states within 0.1 eV of the edge, that vertical distance falls to about 0.20 eV. The other spin's edge lies about 0.06 eV higher."]}, "run_times": {"this_property": ["r²SCAN+U single point with band energies, 5 runs (12 atoms, 256 k-points, spin-polarised): from 21 s (bands at 79 k-points) to 79 s (bands at 320 k-points) on 16 vCPUs, summing to 4.2 min.", "r²SCAN+U single point with band energies (12 atoms, 256 k-points, bands at 1 k-point, spin-polarised): 2.1 min on 4 vCPUs (Intel Xeon).", "BoltzTraP2, band interpolation and Boltzmann transport (12 atoms, 11 bands, 352 irreducible k-points): 8 s on 4 vCPUs (AMD EPYC).", "Together these used 77 vCPU-minutes."]}}